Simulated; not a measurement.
{"film": "amorphous In–Ga–Zn oxide (In:Ga:Zn = 4:1:1)", "defect": "an oxygen vacancy", "method": "Plane-wave PAW DFT in VASP 6.6.1, with the potentials In_d, Ga_d_GW, Zn, O and H, at 450 eV, in a periodic amorphous cell of about 72 metal atoms, made self-consistent at the one k-point (¼, ¼, ¼). Each run begins with a rough one in PBEsol, which in a charged cell gives a BRMIX warning, as it starts from neutral atoms. Every run is a single point at a structure that r²SCAN relaxed in our DFT code, in a cell that a learned potential had quenched. A defect's structure is a minimum from a search about one site. It needn't be the lowest there, nor its charge the stable one. The cell has one defect for about 100 O, and a uniform background cancels any charge. Its O are matched to the perfect film's by the least movement, which also names any vacant site, and a distance from the defect is from the nearest of that site and its H. r²SCAN and LAK are meta-GGAs, and HSE06 is a screened hybrid. A quadrupole coupling, as NMR sees it, is C_Q = eQV_zz/h, where V_zz is the largest principal value in size of the electric field gradient at the nucleus, with the atoms at rest and no spin. η is that tensor's asymmetry, from 0 to 1, and near 1 the sign of C_Q means little. Q is 2.85783 for ²H, −25.58 for ¹⁷O, 772 for ¹¹⁵In, 107 for ⁷¹Ga and 122 for ⁶⁷Zn, in mb (Pyykkö, Mol. Phys. 116, 1328, 2018), the last good to 8%. The cores are frozen, so their polarisation is left out. The atoms described are any H, any hydroxyl's O, the nearest metal to any H on metal and, where electrons are trapped, the nearby metal or pair of metals whose spheres gain most s electrons in r²SCAN. Beside an H, those must also match the metals that hold the electrons in our DFT code. If that leaves no O or no metal, the most changed one is added, which is that within 4 Å whose 1s level the defect moves most, up or down. In, Ga and Zn count as bonded to O within 2.65, 2.35 and 2.5 Å, and to H within 2.45, 2.2 and 2.25, and H to O within 1.3.", "film's_making": "The film is modelled by 7 cubic, periodic and stoichiometric cells of 174 atoms, with no surface and no hydrogen of their own. A learned potential cooled each from a melt, at 10 K/ps from 1,900 to 700 K, at no pressure. 1 more of this film's cells was dropped for beginning to crystallise. r²SCAN relaxed the cells to zero pressure, though a cube keeps a shear stress of about 1 GPa, and aged them: it put a vacancy (neutral, and +2) or a proton at each O, or a hydride beside each metal atom, relaxed, undid that and relaxed again, and kept any form that was over 0.04 eV lower with no O–O or metal–metal bond. A wider search can still find lower ones. A sputtered or ALD film isn't made so, and its structure may differ.", "known_errors": "Against PySCF's r²SCAN with all electrons in 11 small molecules, the gradients at In, Ga and Zn were on average 10 to 12% too small with the usual potentials, and 2 to 4% with semicore ones, which free the next s and p shells. With either they were about 4% too small at O, and 3% too large at H. In four cells of amorphous InGaZnO₄, semicore potentials raised In's by 10%, Ga's by 9% and Zn's by 4%. No value here is corrected for that. In five defects' cells with the usual potentials, a cutoff of 600 eV or four k-points moved an element's in r²SCAN by under 1% on average. No larger cell was tried, and no second code has repeated a film.", "lab_check": "Against seven measured couplings of Zn, Ga and O in crystalline oxides and hydroxides, r²SCAN's median miss was 20%, which misses our bar of 15%, LAK's 20% and HSE06's 18%. r²SCAN's were 20 to 26% too small at three Ga, 43% at the one Zn, and up to 17% too large at three O. With semicore potentials, which we tried afterwards, its median miss was 18%. We found none at In or H, or in a film.", "series": "Quadrupole couplings: oxygen vacancies in amorphous In–Ga–Zn oxide (In:Ga:Zn = 4:1:1)", "cell": {"name": "cell 3, site 166", "atoms_with_no_defect": "In48 Ga12 Zn12 O102", "side_Å": 13.18, "film's_density_g/cm³": 6.37}, "charge": "+2", "metals_about_the_vacant_site_in_the_perfect_film": "In2GaZn", "atoms_within_4_Å_of_the_defect_or_described_below,_by_their_numbers_in_this_cell,_xyz_in_Å": "the vacant site: 0.00 0.00 0.00; O 118: 1.21 1.85 -0.54; Ga 54: -0.44 1.81 -1.36; In 20: -0.47 -1.57 -1.65; In 6: 2.19 0.85 0.96; O 81: -2.23 -1.07 -0.63; O 86: 0.23 -2.59 0.01; O 91: -0.63 0.44 -2.62; Zn 69: -2.16 -0.88 1.44; O 170: -1.99 1.96 -0.39; O 108: -0.92 -0.03 2.79; O 78: 1.84 -0.84 2.18; O 139: 2.98 -0.71 -0.27; O 92: 1.43 -1.40 -2.49; In 13: 2.42 -2.50 0.94; O 112: 1.59 1.90 2.70; In 42: -3.59 0.61 -0.99; In 27: -0.51 2.25 2.99; O 121: -1.53 -2.63 2.28; In 8: 0.37 -1.99 3.21; Ga 59: -1.00 -3.71 0.80; O 130: -3.76 0.23 1.23", "about_this_form": ["The film doesn't go back once this defect is undone, so its changes include a lasting rearrangement."], "nuclei": [{"nucleus": "¹⁷O of atom 121", "is": "the most changed O within 4 Å", "neighbours_(and_how_many_O_each_metal_has)": "Ga at 1.91 Å (4 O), Zn at 2.04 Å (4 O), In at 2.14 Å (5 O), In at 2.21 Å (6 O)", "from_the_defect_Å": 3.8, "in_the_perfect_film": "Ga at 1.86 Å (4 O), In at 2.05 Å (5 O), In at 2.10 Å (5 O)", "moved_from_there_Å": 0.27, "in_the_perfect_film_in_r²SCAN": {"C_Q_MHz": 4.56, "η": 0.17}, "C_Q_MHz": {"r²SCAN": 1.89, "LAK": 1.82, "HSE06": 1.89}, "η": {"r²SCAN": 0.67, "LAK": 0.64, "HSE06": 0.74}}, {"nucleus": "¹¹⁵In of atom 20", "is": "the most changed metal within 4 Å", "neighbours": "O at 2.06, 2.08, 2.09, 2.23 and 2.24 Å; nearest metal Zn at 3.21 Å", "from_the_defect_Å": 2.33, "in_the_perfect_film": "O at 2.06, 2.10, 2.12, 2.20, 2.27 and 2.34 Å; nearest metal Ga at 3.07 Å", "moved_from_there_Å": 0.12, "in_the_perfect_film_in_r²SCAN": {"C_Q_MHz": 270, "η": 0.37}, "C_Q_MHz": {"r²SCAN": 290, "LAK": 288, "HSE06": 305}, "η": {"r²SCAN": 0.45, "LAK": 0.46, "HSE06": 0.45}}], "other_atoms_within_4_Å": {"columns": "the atom (and its neighbours), its distance from the defect in Å, C_Q in MHz in the perfect film in r²SCAN, the same here in r²SCAN, LAK and HSE06, and η here in r²SCAN", "rows": ["O 118 (In2Ga) 2.28 4.90 6.50 6.05 6.77 0.29", "Ga 54 (4 O, was 5 O) 2.31 11.2 -8.1 -8.1 -8.5 0.51", "In 6 (5 O, was 6 O) 2.53 204 171 169 178 0.32", "O 81 (In2Zn2) 2.55 2.86 2.10 2.03 2.18 0.65", "O 86 (In2Ga) 2.60 4.38 4.94 4.49 5.26 0.57", "O 91 (In3Ga) 2.73 -1.65 2.64 2.53 2.71 0.69", "Zn 69 (4 O, was 5 O) 2.74 26.3 26.5 27.1 26.8 0.61", "O 170 (In2Ga, was In2GaZn) 2.82 3.04 4.78 4.38 5.07 0.66", "O 108 (In2GaZn) 2.94 3.46 -2.75 -2.80 2.79 0.96", "O 78 (In3Zn) 2.98 2.06 3.48 3.14 3.72 0.86", "O 139 (In3Ga) 3.07 3.11 4.20 3.87 4.42 0.64", "O 92 (In3Ga) 3.19 3.50 3.86 3.65 3.97 0.48", "In 13 (6 O, was 5 O) 3.60 184 -170 -169 -179 0.84", "O 112 (In3Zn) 3.67 1.05 -1.54 -1.39 -1.71 0.87", "In 42 (6 O) 3.77 176 -115 -113 -123 0.86", "In 27 (6 O) 3.77 317 282 279 295 0.88", "In 8 (6 O, was 5 O) 3.80 292 137 136 145 0.97", "Ga 59 (4 O) 3.93 -16.6 27.1 27.3 27.9 0.81", "O 130 (In3Zn) 3.97 2.78 1.41 1.33 1.46 0.39"]}, "run_times": ["r²SCAN ground state, with core levels and field gradients, in VASP, 2 runs (173 to 174 atoms): 561 to 594 s each on 16 vCPUs (AMD EPYC, Intel Xeon).", "LAK ground state, with core levels and field gradients, in VASP (173 atoms): 637 s on 16 vCPUs (Intel Xeon).", "HSE06 ground state, with core levels and field gradients, in VASP (173 atoms): 3,531 s on 16 vCPUs (AMD EPYC)."]}